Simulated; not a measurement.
{"formula": "Zr3Au", "space_group": "Pm-3n", "property": "electric field gradients and quadrupole couplings", "method": {"name": "r²SCAN", "program": "dft", "known_error": "In our tests on 74 crystals, 83 quadrupole couplings of various elements lay typically 10% from the measured ones, and within 25% four times in five, though small ones can be far off."}, "notes": ["The gradients are for atoms at rest. Vzz is the tensor's principal value of largest size. A coupling is the size of eQVzz/h, for the isotope's tabulated quadrupole moment Q (Stone, IAEA, INDC(NDS)-0833, 2021).", "Spin–orbit coupling is left out, which can move the gradients at and beside Au. In our tests it moved some heavy elements' by next to nothing, and Bi's in Bi₂Se₃ by over half."], "values": {"sites": {"Zr": {"Vzz_1e21_V_per_m2": 11.8, "asymmetry": 0.0, "Vzz_axis": "along ⟨100⟩ (towards a neighbouring Zr)", "isotope": "91Zr", "quadrupole_coupling_size_MHz": 50.3, "highest_NQR_line_MHz": 15.1}, "Au": {"Vzz_1e21_V_per_m2": 0.0}}}, "structure": {"cell": {"a": 5.508}, "sites": [["Zr", "6c", 0.25, 0, 0.5], ["Au", "2a", 0, 0, 0]], "relaxed_in": "r²SCAN", "starting_structure": "a measured one from the Crystallography Open Database"}, "ground_state": {"method": "r²SCAN", "program": "dft", "energy_above_hull_meV_per_atom": 0, "magnetic_order": "none"}, "run_times": {"this_property": ["r²SCAN single point with electric field gradients, 2 runs (8 atoms): 6 s (1,024 k-points) and 10 s (2,916 k-points) on 4 vCPUs (AMD EPYC)."]}}